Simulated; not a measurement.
{"formula": "HgZrSe2", "space_group": "R-3m", "property": "relaxed structure and formation energy", "method": {"name": "r²SCAN+rVV10", "program": "our DFT code"}, "notes": ["A learned potential took the relaxation's first steps, and DFT finished it. No distortion of lower symmetry was looked for, except any that an order of spins or orbitals brings, so the crystal may be unstable against one.", "The values with spin–orbit coupling rest on a further run, with no atom moved. All the others leave it out. In our tests on six compounds, our DFT code and VASP differed by 0.01 eV per atom on average in the coupling's effect on the formation energy.", "The hull is built from a list of measured and predicted phases of these elements, in the same method. Most of those were relaxed by a learned potential and then loosely by DFT, which in a few left the potential's cell as it was.", "In our tests the cohesive energies of 22 transition metals missed by 0.4 eV per atom on average, and a compound carries its elements' errors in proportion.", "Our list of phases has no other structure of this formula, so none was compared."], "caution": "Some of these results are doubtful; see the notes after them.", "structure": {"cell": {"a": 3.749, "c": 26.48}, "sites": [["Hg", "3a", 0, 0, 0], ["Zr", "3b", 0, 0, 0.5], ["Se", "6c", 0, 0, 0.2268]], "relaxed_in": "r²SCAN+rVV10", "before_relaxation": {"source": "a calculated one from the Alexandria database", "space_group": "R-3m", "cell": {"a": 3.784, "c": 28.383}, "sites": [["Hg", "3a", 0, 0, 0], ["Zr", "3b", 0, 0, 0.5], ["Se", "6c", 0, 0, 0.2232]]}}, "values": {"formation_energy_eV_per_atom": -1.135, "energy_above_hull_meV_per_atom": 42, "cohesive_energy_eV_per_atom": 4.17, "band_gap_eV": 0.39, "gap_is_direct": true, "least_direct_gap_eV": 0.39, "density_g_per_cm3": 6.95, "volume_Å3_per_atom": 26.86, "magnetic_order": "none", "formation_energy_with_spin_orbit_eV_per_atom": -1.115, "band_gap_with_spin_orbit_eV": 0.32, "least_direct_gap_with_spin_orbit_eV": 0.39, "dimensions_of_bonding": 3, "is_polar": false, "nearest_neighbours_Å": {"Zr–Se": 2.69, "Hg–Se": 3.55}, "neighbours": {"Hg": "6 Se at 3.55 Å", "Zr": "6 Se at 2.69 Å and 6 Zr at 3.75 Å [ZrSe₆ octahedron]", "Se": "3 Zr at 2.69 Å and 3 Hg at 3.55 Å"}, "shortest_distances_of_other_pairs_Å": {"Hg–Hg": 3.75}, "lowest_mixture_of_other_formulas": [{"formula": "ZrSe2", "space_group": "P-3m1", "share_of_atoms": 0.75, "formation_energy_eV_per_atom": -1.57, "structure_is_from": "the Materials Project"}, {"formula": "Hg", "share_of_atoms": 0.25}], "energy_above_that_mixture_meV_per_atom": 42}, "notes_on_the_results": {"notes": ["With a gap as narrow as this crystal's, r²SCAN+rVV10 can put the wrong valley lowest, as it does in Ge.", "Through its 6 Se, Hg shares edges with 6 Hg and 6 Zr, and corners with 6 Zr. Through its 6 Se, Zr shares edges with 6 Hg and 6 Zr, and corners with 6 Hg.", "The crystal's strongest bonds, judged by their lengths, formed layers before its relaxation, and now form a three-dimensional network. A bond that joins them, Hg–Se, has shortened from 3.81 to 3.55 Å.", "The formation energy is relative to solid Hg, ω-Zr (lower in r²SCAN+rVV10 than its usual form) and trigonal Se.", "No moments survive from a start with parallel spins.", "The band gap is direct, at the zone-boundary point k = (0.5, 0, 0.5). Here k is in the reciprocal axes of the conventional cell.", "Spin–orbit coupling changes the gap by at most a third, and on average narrows the direct gaps by under a third of the least one, so the bands are taken not to be inverted by it.", "In r²SCAN+rVV10, a gap as narrow as this crystal's is often half the real one, or less."], "on_the_method": {"known_error": "On compounds with a large volume per atom in our tests, it missed measured formation enthalpies by 0.06 eV per atom and volumes by 1.7% on average. Its competing phases and elements may have used any of our builds. Put on one zero, their energies agreed within 0.13 meV per atom in nine of ten, but about one magnetic run in fifty ended in another state."}}, "run_times": {"relaxation_and_ground_state": ["The learned potential PET-MAD, first guess at the structure, which DFT may not use (4 atoms): 13 s on 4 vCPUs (AMD EPYC).", "Our DFT code, r²SCAN+rVV10 single point, 3 runs (4 atoms): from 6 s (121 k-points) to 12 s (100 k-points, spin-polarised) on 4 vCPUs, summing to 26 s.", "Our DFT code, r²SCAN+rVV10 relaxation, 2 runs (4 atoms): 15 s (169 k-points, 7 steps) and 16 s (432 k-points, 4 steps) on 4 vCPUs (Intel Xeon).", "Our DFT code, r²SCAN+rVV10 single point with band energies, 3 runs (4 atoms, 338 k-points): from 9 s (bands at 19 k-points) to 15 s (bands at 128 k-points) on 4 vCPUs (Intel Xeon), summing to 36 s.", "Our DFT code, r²SCAN+rVV10+SOC single point with band energies (4 atoms, 121 k-points, bands at 10 k-points): 14 s on 4 vCPUs (Intel Xeon).", "Our DFT code, r²SCAN+rVV10+SOC single point with band energies (4 atoms, 121 k-points, with a search for the band edges over many further k-points): 6 s on 16 vCPUs (AMD EPYC).", "Together these used 9.6 vCPU-minutes."]}}